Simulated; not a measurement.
{"formula": "C10H8Cl4O6Pb", "space_group": "C2/c", "property": "point defect", "of": {"defect": "O vacancy", "site": ["O", "8f", 0.1659, 0.1355, 0.4002]}, "method": {"name": "r²SCAN+rVV10 supercell at one k-point, searched from several starting structures in PBEsol, corrected for its size, and set against HSE06's band edges", "program": "VASP 6.6.1, with our DFT code for the band edges and the permittivity, and pydefect 0.10.1 for the correction", "known_error": "Seven anion vacancies' levels were 0.6 eV from measured ones on average; formation energies were 0.5 eV off for Schottky and Frenkel pairs, nearly all in halides, and a like calculation of neutral oxygen vacancies was 0.8 eV off."}, "notes": ["Charges from +2 to −4 were calculated, in a supercell of 116 atoms whose images lie 12.4 Å apart. There, at one mean-value k-point, away from Γ, VASP relaxed 14 defect structures with PBEsol, and then, with r²SCAN+rVV10, the best at each charge that the defect held. A relaxation stops, often at its first step in the second functional, once it is predicted to gain under 4 meV more in the first or 8 meV in the second, and that gain is counted. One that runs out of steps may have up to 50 meV left. The size correction (after Kumagai and Oba) uses a static permittivity of 4.3 to 5.6 by axis. Of three sites it is on the one that is lowest at a charge of 0, by 2.53 and 2.68 eV in PBEsol. Its other charges were started only there, and on another site its levels may differ.", "Only the nearest neighbours are listed, so longer bonds may be left out.", "The remaining notes are on the crystal's structure and ground state.", "The gap in r²SCAN+rVV10 is typically 20 to 30% too narrow, by our tests."], "caution": "Some of these results are doubtful; see the notes after them.", "values": {"stable_charges": null, "transition_levels": null, "formation_energy_with_fermi_level_at_valence_band_top_eV": null, "formation_energy_with_fermi_level_in_mid_gap_eV": null}, "structure": {"cell": {"a": 12.976, "b": 15.784, "c": 7.795, "beta": 96.84}, "sites": [["Pb", "4e", 0, 0.048, 0.25], ["H", "8f", 0.1599, 0.123, 0.5217], ["H", "8f", 0.1851, 0.4113, 0.5262], ["H", "8f", 0.1924, 0.318, 0.6547], ["H", "8f", 0.2306, 0.4174, 0.7499], ["C", "8f", 0.1323, 0.1012, 0.8732], ["C", "8f", 0.1434, 0.247, 1.0047], ["C", "8f", 0.1932, 0.1788, 0.9368], ["C", "8f", 0.1999, 0.3179, 0.0673], ["C", "8f", 0.2298, 0.3786, 0.6337], ["O", "8f", 0.1007, 0.0534, 0.9851], ["O", "8f", 0.1166, 0.0873, 0.7144], ["O", "8f", 0.1659, 0.1355, 0.4002], ["Cl", "8f", 0.0116, 0.243, 1.0107], ["Cl", "8f", 0.1372, 0.4038, 0.1435]], "relaxed_in": "r²SCAN+rVV10", "starting_structure": "a measured one from the Crystallography Open Database"}, "ground_state": {"method": "r²SCAN+rVV10", "program": "our DFT code", "energy_above_hull_meV_per_atom": 291, "magnetic_order": "none"}, "notes_on_the_results": {"notes": ["The band edges are HSE06's, by our DFT code, 4.7 eV apart. Aligned by the mean electrostatic potential, HSE06's valence-band top lies 0.55 eV below r²SCAN+rVV10's, and its conduction-band bottom 0.37 eV above r²SCAN+rVV10's, whose gap is 3.76 eV with the supercell's settings. These values leave out spin–orbit coupling, which narrows the ground state's gap by 0.07 eV. Unless it is said below, a deep level stays put while those edges move, so its depth changes by that edge's shift.", "The defect's levels aren't settled, since at a charge of −1 a run didn't finish or didn't settle, and at a charge of −3 and −4 the whole cell rearranged. Started from the same rearrangement, the perfect supercell gains nothing that matters in PBEsol, so the rearrangement is the defect's own, and reaches too far for this cell.", "The study goes on without counting those runs of the defect, so none of the numbers below is settled. That leaves no calculated state at a charge of −3 and −4, though one there may be stable. It may lie far lower, so any formation energy below may be far too high, and any charge beyond those that were calculated is a guess. As the Fermi level rises through the gap, the defect's charge goes from 0 to −1, then −2. (0/−1) lies 4.15 eV above the valence-band top and 0.53 eV below the conduction-band bottom. (−1/−2) lies 4.57 eV above the valence-band top and 0.10 eV below the conduction-band bottom.", "At a charge of 0, its nearest H (at first 0.98 Å away) moves about 0.25 Å inwards, and one C and one H have formed a bond of 1.09 Å. At a charge of −1, with one unpaired electron and 56% of the atoms' spin on four C, one H atom nearby moves 1.0 Å, and then has 1 C at 1.09 Å, while 2 other H atoms move 0.6 to 0.9 Å. At a charge of −2, one H atom nearby moves 1.0 Å, and then has 1 C at 1.09 Å, while one other H atom moves 0.8 Å away from the site.", "Formation energy, not settled: −0.21 eV with the Fermi level in mid-gap (−0.21 eV at the valence-band top and −0.84 eV at the conduction-band bottom), with a chemical potential, counted from the element at 0 K, of −2.08 eV for O, in equilibrium with elemental C, solid CO₂ from the Materials Project, solid (H₃O)Cl from the Materials Project and solid (H₃O)Cl·2H₂O from the Materials Project. By these energies the crystal can't form from Cl₂, H₂ and O₂ at 1000 K and 1 bar (−1.20 eV for Cl, −0.71 eV for H and −1.10 eV for O), so, of the growths that its competing phases allow, the one that needs the least of those gases is taken, whether or not it is the best. Where the energy is below zero, the defect would form until it had moved the Fermi level. These energies put the crystal 291 meV per atom above its competing phases of other formulas, so it is taken as level with them, which narrows the chemical potentials' range or fixes them.", "At a charge of −1 the defect can capture a hole from the valence-band top, which frees 4.15 eV. Its luminescence isn't settled, since its levels aren't, so these numbers are only for information. The atoms then move, by 9.0 amu^½ Å in mass-weighted distance, and give 0.94 eV to phonons, so the emission peaks at 3.21 eV. Of that relaxation, 0.13 eV is the correction for the cell's size, mostly for the ions' polarisation beyond it. The motion and its forces are only those within the cell. By the forces that set off that motion, the phonons' mean energy is 102 meV, and so the Huang–Rhys factor is 9.3. That makes the band 0.73 eV wide at half its height in the cold, and 0.74 eV at 300 K. The two states' parabolas cross 2.7 eV up, which is the classical barrier to capture without light. Any error in HSE06's gap passes into these energies.", "At a charge of −1 and −4 at least one starting structure didn't settle, or rearranged the whole cell, and is left out. That near the conduction-band bottom, and at so high a charge, (−1/−2) may not lie in the gap at all, given the error of the correction for the cell's size.", "These further numbers aren't settled. States at a charge of −3 and −4 aren't counted, since the whole cell rearranged. If they are counted, then by r²SCAN+rVV10's own states, at 0, −1, −2, −3 and −4, (−1/−3) lies 0.21 eV below the conduction-band bottom, and the uncounted state at a charge of −4 misses being stable by 0.95 eV.", "The remaining notes are on the crystal's structure and ground state.", "Its volume ends 5% smaller than in the measured structure from which it began."]}, "run_times": {"this_property": ["Our DFT code, r²SCAN single point, 2 runs (58 atoms): 10 s (12 k-points) and 22 s (54 k-points) on 16 vCPUs (AMD EPYC).", "Our DFT code, r²SCAN single point with band energies, 4 runs (58 atoms): from 14 s (12 k-points, bands at 10 k-points) to 28 s (12 k-points, bands at 47 k-points) on 16 vCPUs (AMD EPYC), summing to 79 s.", "Our DFT code, HSE06 single point with band energies (58 atoms, 8 k-points, bands at 1 k-point): 2.4 min on 32 vCPUs (AMD EPYC).", "Our DFT code, r²SCAN DFPT Γ-point phonons, permittivity and Born charges with their ground state (58 atoms, 12 k-points, further k-points of its own for the field's response): 2.6 min on 16 vCPUs (AMD EPYC).", "pydefect, finite-size charge corrections, 16 runs: 2 to 3 s each on 4 vCPUs, summing to 36 s.", "Its runs, timed or not, include those on the perfect crystal, and any on an element, but not those behind its hull of competing phases."]}}